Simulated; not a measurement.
{"formula": "LaSeF", "space_group": "P6_3/mmc", "property": "point defect", "of": {"defect": "Se on F's site"}, "method": {"name": "DD-RSH-CAM supercell at one k-point, with the atoms held where r²SCAN left them after a search in PBEsol, and corrected for its size", "program": "VASP 6.6.1, with our DFT code for the band gap and the permittivities, and pydefect 0.10.1 for the correction", "known_error": "This sort of defect wasn't checked systematically, but donors' levels deeper than 0.1 eV were 0.4 eV from measured ones on average, and anion vacancies' 0.2 eV."}, "notes": ["Charges from +3 to −1 were calculated, in a supercell of 48 atoms whose images lie 11.0 Å apart. There, at one mean-value k-point, away from Γ, VASP relaxed 17 defect structures with PBEsol, and then, with r²SCAN, the best at each charge that the defect held. A relaxation stops, often at its first step in the second functional, once it is predicted to gain under 4 meV more in the first or 8 meV in the second, and that gain is counted. One that runs out of steps may have up to 50 meV left. The size correction (after Kumagai and Oba) uses a static permittivity of 18 to 21 by axis.", "Only the nearest neighbours are listed, so longer bonds may be left out.", "The remaining notes are on the crystal's structure and ground state.", "The gap in r²SCAN is typically 20 to 30% too narrow, by our tests."], "caution": "Some of these results are doubtful; see the notes after them.", "structure": {"cell": {"a": 4.223, "c": 8.247}, "sites": [["La", "2c", "1/3", "2/3", 0.25], ["Se", "2a", 0, 0, 0], ["F", "2d", "1/3", "2/3", 0.75]], "relaxed_in": "r²SCAN", "starting_structure": "a calculated one from the Materials Project"}, "values": {"host_band_gap_eV": 3.06, "stable_charges": [3, 2, 1, -1], "transition_levels": [{"charges": "+3/+2", "above_valence_band_eV": 0.74, "below_conduction_band_eV": 2.32}, {"charges": "+2/+1", "above_valence_band_eV": 0.78, "below_conduction_band_eV": 2.28}, {"charges": "+1/-1", "above_valence_band_eV": 1.88, "below_conduction_band_eV": 1.18}]}, "ground_state": {"method": "r²SCAN", "program": "our DFT code", "energy_above_hull_meV_per_atom": 0, "magnetic_order": "none"}, "notes_on_the_results": {"notes": ["VASP then ran DD-RSH-CAM on five of the defect's structures and on the perfect cell, with the atoms held. Those are the states that were stable in r²SCAN or might become so, and the hybrid hasn't tested any other charge. The valence-band top is the perfect cell's highest level, moved by r²SCAN's step from its k-point to the true top, and the gap of 3.1 eV is DD-RSH-CAM's by our DFT code. DD-RSH-CAM's share of exact exchange falls from 100% at short range to 17% at long range, which is the inverse of the crystal's electronic permittivity, and is half way between at 0.4 Å.", "As the Fermi level rises through the gap, the defect's charge goes from +3 to +2, then +1, then −1. (+3/+2) lies 0.74 eV above the valence-band top and 2.32 eV below the conduction-band bottom. (+2/+1) lies 0.78 eV above the valence-band top and 2.28 eV below the conduction-band bottom. (+1/−1) lies 1.88 eV above the valence-band top and 1.18 eV below the conduction-band bottom. It takes more than one electron at once (negative U), and there the charge 0 lies 0.28 eV higher.", "Counting from the valence-band top, the study from r²SCAN's energies, in HSE06's gap of 2.6 eV, has (+3/+2) at 0.50 eV; (+2/+1) at 0.60 eV; (+1/−1) at 1.47 eV. That puts (+3/+2) 2.12 eV, (+2/+1) 2.02 eV and (+1/−1) 1.15 eV below HSE06's conduction-band bottom.", "At a charge of −1, it has 4 La at 2.78 to 3.07 Å and 3 Se at 3.13 Å, where F had 3 La at 2.44 Å and 3 Se at 3.19 Å, and lies 0.8 Å off the site. At a charge of +1, it has 1 Se at 2.30 Å, where F had 3 La at 2.44 Å (of which 3 La are now 2.90 to 3.79 Å away), and lies 1.8 Å off the site, and one Se atom has moved 0.7 Å away from the defect's site. At a charge of +2, with one unpaired electron and 75% of the atoms' spin on three Se, it has 2 Se at 2.37 to 2.73 Å, where F had 3 La at 2.44 Å (of which 3 La are now 2.96 to 3.51 Å away), and lies 1.7 Å off the site. At a charge of +3, it has 3 Se at 2.53 Å and 1 La at 2.91 Å, where F had 3 La at 2.44 Å (of which 3 La are now 3.25 to 3.28 Å away), and lies 1.7 Å off the site.", "Much of the conduction-band bottom lies on La, whose 4f levels r²SCAN misplaces, so the defect's levels are less sure than usual.", "The charge +2 is stable by only 0.02 eV, which is within this method's error, so it may not be stable at all. In our tests on seven alkali halides, DD-RSH-CAM's gap was within 0.45 eV of the measured one in five, and 0.8 and 1.3 eV too wide in the two fluorides. So this gap may be too wide, and levels may lie nearer one edge or both than is given.", "The remaining notes are on the crystal's structure and ground state.", "Only estimates put some other structures of this formula higher, so one may still be lower. They rest partly on a stored DFT result in our DFT code's r²SCAN+D4, shifted by a fit to the scale of our DFT code's r²SCAN, and partly on structures that a learned potential relaxed, and DFT didn't."]}, "run_times": {"this_property": ["Our DFT code, r²SCAN DFPT permittivity and Born charges with their ground state (6 atoms, 196 k-points, further k-points of its own for the field's response): 30 s on 4 vCPUs (AMD EPYC).", "Our DFT code, RPA@r²SCAN dielectric matrix at one q-point with its ground state (6 atoms, 4 k-points, 1,143 empty bands, 150 eV screening cutoff): 8 s on 16 vCPUs (AMD EPYC).", "Our DFT code, DD-RSH-CAM single point (6 atoms, 108 k-points): 21 s on 16 vCPUs (AMD EPYC).", "Our DFT code, r²SCAN single point (6 atoms, 108 k-points): 6 s on 4 vCPUs (AMD EPYC).", "Our DFT code, HSE06 single point (6 atoms, 108 k-points): 20 s on 16 vCPUs (AMD EPYC).", "Our DFT code, r²SCAN single point with band energies (6 atoms, 196 k-points, bands at 4 k-points): 6 s on 4 vCPUs (AMD EPYC).", "Our DFT code, r²SCAN DFPT Γ-point phonons, permittivity and Born charges with their ground state (6 atoms, 196 k-points, further k-points of its own for the field's response): 24 s on 16 vCPUs (AMD EPYC).", "pydefect, finite-size charge corrections, 22 runs: 2 to 3 s each on 4 vCPUs, summing to 47 s.", "Its runs, timed or not, include those on the perfect crystal, and the semilocal search for the defect's structures."]}}